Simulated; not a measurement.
{"formula": "Cu4Au3", "space_group": "Immm", "property": "plasma frequency and Fermi velocity", "method": {"name": "r²SCAN", "program": "The DFT code and BoltzTraP2 26.3.1", "known_error": "In our tests on 28 metals, its plasma frequencies missed the measured ones by 13% in the median and were mostly too high, most of all in the magnets Fe and FeSn, at 1.7 and 2.6 times the measured."}, "notes": ["BoltzTraP2 interpolated the bands from 963 irreducible k-points. The sums over the Fermi surface are at 300 K, without spin–orbit coupling. The plasma frequency is Drude's, unscreened. All electrons are taken to have one mean free path λ, which isn't calculated. Correlations that make electrons heavier are left out."], "values": {"plasma_frequency_eV": 7.55, "rms_fermi_velocity_1e5_m_per_s": 10.5, "resistivity_times_mean_free_path_1e-16_ohm_m2": 9.62, "lowest_plasma_frequency_eV": 7.02, "highest_plasma_frequency_eV": 8.01, "resistivity_times_mean_free_path_along_best_axis_1e-16_ohm_m2": 8.66, "resistivity_times_mean_free_path_along_worst_axis_1e-16_ohm_m2": 10.3}, "structure": {"cell": {"a": 2.785, "b": 3.594, "c": 19.749}, "sites": [["Cu", "4i", 0, 0, 0.281], ["Cu", "4i", 0, 0, 0.4267], ["Au", "2a", 0, 0, 0], ["Au", "4i", 0, 0, 0.1468]], "relaxed_in": "r²SCAN", "starting_structure": "a calculated one from the Alexandria database"}, "ground_state": {"method": "r²SCAN", "program": "dft", "energy_above_hull_meV_per_atom": 4, "magnetic_order": "none"}, "notes_on_the_results": {"notes": ["The plasma frequency is 8.01 eV along c, 7.57 along b and 7.02 along a, with a root mean square of 7.55. On their own k-mesh, these sums have 0.28 states per eV and atom at the Fermi level.", "The resistivity times λ is 8.66 × 10⁻¹⁶ Ω m² along c, 10.0 along b and 10.3 along a, with a harmonic mean of 9.62."]}, "run_times": {"this_property": ["r²SCAN single point with band energies (7 atoms, 480 k-points, bands at 141 k-points): 22 s on 4 vCPUs (AMD EPYC).", "r²SCAN single point with band energies, 4 runs (7 atoms, 480 k-points): from 11 s (bands at 320 k-points) to 19 s (bands at 963 k-points) on 16 vCPUs (AMD EPYC), summing to 57 s.", "BoltzTraP2, band interpolation and Boltzmann transport, 3 runs (7 atoms, 7 bands): from 15 s (141 irreducible k-points) to 19 s (963 irreducible k-points) on 4 vCPUs (AMD EPYC), summing to 53 s.", "Together these used 20 vCPU-minutes."]}}